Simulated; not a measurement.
{"formula": "Mg14NiVO16", "space_group": "Pmmm", "property": "electric field gradients and quadrupole couplings", "method": {"name": "r²SCAN+U (U = 2.4 eV on Ni and 1 eV on V)", "program": "our DFT code", "known_error": "In our tests on 74 crystals, none a known magnet or with a U, 83 quadrupole couplings lay typically 10% from the measured ones, but small ones can be far off, and in four salts with nearly degenerate d orbitals Fe's Mössbauer splittings were mostly 1.6 to 3 times too large."}, "notes": ["The gradients are for atoms at rest. Vzz is the tensor's principal value of largest size. A coupling is the size of eQVzz/h, for the isotope's tabulated quadrupole moment Q (Stone, IAEA, INDC(NDS)-0833, 2021). A site's number counts its element's sites in the structure's order.", "The gradient at Ni is less sure than the known error says. In our repeats of gradients over 0.3 × 10²¹ V/m² that passed our other checks, our DFT code's and VASP's sizes differed by over a quarter at 17 of 48 sites of Ni and 12 of 44 of Ir, against 4% of all others.", "The gradients are those of the magnetic state, whose order, uneven filling of the orbitals or slight distortion can give a site a gradient or an asymmetry that the structure's symmetry forbids. Where it makes a site's atoms differ, the largest is given. An NQR line leaves out the hyperfine field of that order, which would split it.", "The remaining notes are on the crystal's structure and ground state.", "In our tests on oxides, the gap in r²SCAN with a U missed measured ones by 0.5 eV on average, and was about as often too wide as too narrow.", "r²SCAN+U can choose the wrong magnetic order, or give one to a crystal that really has none."], "caution": "Some of these results are doubtful; see the notes after them.", "structure": {"cell": {"a": 4.214, "b": 8.422, "c": 8.425}, "sites": [["Mg", "1a", 0, 0, 0], ["Mg", "1c", 0, 0, 0.5], ["Mg", "2o", 0.5, 0.2511, 0], ["Mg", "2p", 0.5, 0.2493, 0.5], ["Mg", "2s", 0.5, 0, 0.2498], ["Mg", "2t", 0.5, 0.5, 0.2481], ["Mg", "4u", 0, 0.2502, 0.249], ["Ni", "1e", 0, 0.5, 0], ["V", "1g", 0, 0.5, 0.5], ["O", "1b", 0.5, 0, 0], ["O", "1d", 0.5, 0, 0.5], ["O", "1f", 0.5, 0.5, 0], ["O", "1h", 0.5, 0.5, 0.5], ["O", "2m", 0, 0.2486, 0], ["O", "2n", 0, 0.2452, 0.5], ["O", "2q", 0, 0, 0.2492], ["O", "2r", 0, 0.5, 0.2459], ["O", "4v", 0.5, 0.2507, 0.2499]], "relaxed_in": "r²SCAN+U (U = 2.4 eV on Ni and 1 eV on V)", "starting_structure": "a calculated one from the Materials Project"}, "values": {"sites": {"Mg1": {"Vzz_1e21_V_per_m2": -0.128, "asymmetry": 0.88, "isotope": "25Mg", "quadrupole_coupling_size_MHz": 0.615, "highest_NQR_line_MHz": 0.166}, "Mg2": {"Vzz_1e21_V_per_m2": -0.4, "asymmetry": 0.32, "isotope": "25Mg", "quadrupole_coupling_size_MHz": 1.95, "highest_NQR_line_MHz": 0.572}, "Mg3": {"Vzz_1e21_V_per_m2": -0.042, "asymmetry": 0.66, "isotope": "25Mg", "quadrupole_coupling_size_MHz": 0.2, "highest_NQR_line_MHz": 0.056}, "Mg4": {"Vzz_1e21_V_per_m2": -0.03, "asymmetry": 0.6, "isotope": "25Mg", "quadrupole_coupling_size_MHz": 0.144, "highest_NQR_line_MHz": 0.041}, "Mg5": {"Vzz_1e21_V_per_m2": 0.09, "asymmetry": 0.02, "isotope": "25Mg", "quadrupole_coupling_size_MHz": 0.434, "highest_NQR_line_MHz": 0.13}, "Mg6": {"Vzz_1e21_V_per_m2": -0.199, "asymmetry": 0.03, "isotope": "25Mg", "quadrupole_coupling_size_MHz": 0.956, "highest_NQR_line_MHz": 0.287}, "Mg7": {"Vzz_1e21_V_per_m2": 0.065, "asymmetry": 0.08, "isotope": "25Mg", "quadrupole_coupling_size_MHz": 0.311, "highest_NQR_line_MHz": 0.093}, "Ni": {"Vzz_1e21_V_per_m2": -1.19, "asymmetry": 0.1, "isotope": "61Ni", "quadrupole_coupling_size_MHz": 4.68, "highest_NQR_line_MHz": 2.34}, "V": {"Vzz_1e21_V_per_m2": -1.15, "asymmetry": 0.53, "Vzz_axis": "along a (towards a neighbouring O)", "isotope": "51V", "quadrupole_coupling_size_MHz": 1.44, "highest_NQR_line_MHz": 0.3}, "O1": {"Vzz_1e21_V_per_m2": 0.079, "asymmetry": 0.26, "isotope": "17O", "quadrupole_coupling_size_MHz": 0.049, "highest_NQR_line_MHz": 0.015}, "O2": {"Vzz_1e21_V_per_m2": 0.195, "asymmetry": 0.35, "isotope": "17O", "quadrupole_coupling_size_MHz": 0.121, "highest_NQR_line_MHz": 0.035}, "O3": {"Vzz_1e21_V_per_m2": 5.0, "asymmetry": 0.03, "isotope": "17O", "quadrupole_coupling_size_MHz": 3.09, "highest_NQR_line_MHz": 0.928}, "O4": {"Vzz_1e21_V_per_m2": 1.77, "asymmetry": 0.05, "isotope": "17O", "quadrupole_coupling_size_MHz": 1.1, "highest_NQR_line_MHz": 0.329}, "O5": {"Vzz_1e21_V_per_m2": 2.37, "asymmetry": 0.06, "isotope": "17O", "quadrupole_coupling_size_MHz": 1.47, "highest_NQR_line_MHz": 0.44}, "O6": {"Vzz_1e21_V_per_m2": 0.95, "asymmetry": 0.18, "isotope": "17O", "quadrupole_coupling_size_MHz": 0.589, "highest_NQR_line_MHz": 0.176}, "O7": {"Vzz_1e21_V_per_m2": -0.09, "asymmetry": 0.83, "isotope": "17O", "quadrupole_coupling_size_MHz": 0.056, "highest_NQR_line_MHz": 0.015}, "O8": {"Vzz_1e21_V_per_m2": 3.57, "asymmetry": 0.02, "isotope": "17O", "quadrupole_coupling_size_MHz": 2.21, "highest_NQR_line_MHz": 0.662}, "O9": {"Vzz_1e21_V_per_m2": -0.012, "asymmetry": 0.36, "isotope": "17O", "quadrupole_coupling_size_MHz": 0.0076, "highest_NQR_line_MHz": 0.0022}}}, "ground_state": {"method": "r²SCAN+U", "program": "our DFT code", "energy_above_hull_meV_per_atom": 32, "magnetic_order": "antiferromagnetic"}, "notes_on_the_results": {"notes": ["By Löwdin's projections, V's d orbitals hold 3.72 electrons, and dxy + dx²−y² − (dxz + dyz)/2 − dz² is −0.01, with z along the axis of Vzz. These counts move charge from anions to cations, so they compare only between sites with like neighbours, and to about 0.03 electron. A positive imbalance makes Vzz more positive, but uneven p orbitals, which aren't counted, often outweigh it.", "Where the asymmetry is near 1, Vzz's sign and axis say little.", "The remaining notes are on the crystal's structure and ground state.", "The lowest calculated mixture of competing phases rests on the fitted energy of Ni, with which that metal's compounds are usually off by 0.1 eV for each of its atoms, and seldom by over 0.3. Alloys and other metal-rich compounds of Ni are left out in r²SCAN+U, and one of them might lower the mixture."]}, "run_times": {"this_property": ["Our DFT code, r²SCAN+U single point with electric field gradients (64 atoms, 90 k-points, spin-polarised): 66 s on 16 vCPUs (AMD EPYC).", "Our DFT code, r²SCAN+U single point (64 atoms, 90 k-points, spin-polarised): 73 s on 16 vCPUs (AMD EPYC).", "Together these used 37 vCPU-minutes."]}}